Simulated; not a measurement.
{"formula": "BiZrNbO6", "space_group": "P-31c", "property": "electronic permittivity and Born charges", "method": {"name": "HSE06 perturbation theory, with the ions held, on the structure from r²SCAN", "program": "dft", "known_error": "In our tests of HSE06 on 19 crystals without moments, the electronic permittivity was typically 2% from the measured one, and at worst 35% too low."}, "notes": ["The indices and the reflectance, at normal incidence, hold well below the gap and above the vibrations, and the polarisability is by Clausius and Mossotti's relation. A single permittivity is a mean over directions, and the single index and the reflectance follow from the mean electronic permittivity. The principal indices are listed lowest first, and the birefringence is their spread.", "Tensors have x along a and y in the plane of a and b, and a Born tensor is that of the atom at its site's listed position, with a row for each direction of the field.", "The values leave out spin–orbit coupling.", "The remaining notes are on the crystal's structure and ground state.", "With spin–orbit coupling a gap in r²SCAN is usually too narrow, so it needn't be nearer the real one than the gap without."], "caution": "Some of these results are doubtful; see the notes after them.", "structure": {"cell": {"a": 5.42, "c": 9.764}, "sites": [["Bi", "2b", 0, 0, 0], ["Zr", "2c", "1/3", "2/3", 0.25], ["Nb", "2d", "2/3", "1/3", 0.25], ["O", "12i", 0.0141, 0.3699, 0.6389]], "relaxed_in": "r²SCAN", "starting_structure": "a calculated one from the Alexandria database"}, "values": {"electronic_permittivity": 5.18, "refractive_index": 2.28, "principal_refractive_indices": [2.202, 2.311, 2.311], "birefringence": 0.109, "reflectance_below_the_gap": 0.152, "electronic_polarisability_Å3_per_formula_unit": 17.3, "electronic_permittivity_tensor": [[5.34, 0, 0], [0, 5.34, 0], [0, 0, 4.85]], "born_charges_e": [{"site": "Bi", "mean": 5.45, "tensor": [[5.23, -0.36, 0], [0.36, 5.23, 0], [0, 0, 5.89]]}, {"site": "Zr", "mean": 5.31, "tensor": [[6.12, 0, 0], [0, 6.12, 0], [0, 0, 3.69]]}, {"site": "Nb", "mean": 7.23, "tensor": [[7.89, 0, 0], [0, 7.89, 0], [0, 0, 5.91]]}, {"site": "O", "mean": -3.0, "tensor": [[-3.09, -0.42, 0.52], [-0.43, -3.33, -1.67], [0.45, -1.63, -2.58]]}]}, "ground_state": {"method": "r²SCAN", "program": "dft", "energy_above_hull_meV_per_atom": 77, "magnetic_order": "none"}, "notes_on_the_results": {"notes": ["The structure's stability wasn't tested in HSE06. In r²SCAN a vibration at Γ is imaginary, at 49i cm⁻¹.", "The remaining notes are on the crystal's structure and ground state.", "Without spin–orbit coupling, a wide gap in r²SCAN of an oxide of Bi is typically within about 10% of the measured edge of absorption."]}, "run_times": {"this_property": ["HSE06 single point (18 atoms, 32 k-points): 23 s on 16 vCPUs (Intel Xeon).", "HSE06 DFPT permittivity and Born charges with their ground state (18 atoms, 32 k-points, further k-points of its own for the field's response): 59 s on 16 vCPUs (AMD EPYC).", "Together these used 22 vCPU-minutes."]}}